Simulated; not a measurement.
{"material": "amorphous Sc₀.₆Sn₀.₄O₁.₇ on GaN", "family": "amorphous insulators on GaN and silicon carbide", "design": {"channel": "GaN", "host": "Sc", "guest": "Sn", "share": 0.4, "nitrogen": 0}, "what": "one cell of amorphous Sc₀.₆Sn₀.₄O₁.₇", "formula": "Sc24Sn16O68", "method": "Quenched from the melt with the learned potential PET-MAD, which also gave the vibrations, and relaxed with its cell in r²SCAN (our DFT code). The gap with vibrations is from one snapshot, so its difference from the gap at rest is noisy. A gap is at Γ. It passes over one filled level for every 20 anions, and up to as many empty ones that are spread over fewer than ten atoms. The optical permittivity is from r²SCAN in VASP.", "check_against_measurements": {"summary": "Barriers for holes were compared with 18 photoemission values from three groups, mostly of simple oxides on GaN. A change of insulator within one group's values was 0.63 eV off, against 1.03 eV for predicting no change, but among the metal oxides alone it was hardly better than predicting no change. Barriers for electrons failed the same check (1.6 eV off, no better than no change), and oxynitrides, the interface's own dipole and the other properties are unchecked.", "properties": {"barrier for holes": {"bar": "missed, with an error in a change of 0.63 eV, where 0.5 was allowed and predicting no change gives 1.03", "least_change_taken_as_resolved": "0.65 eV"}}, "failed": {"barrier for electrons": "an error in a change of 1.63 eV, against a bar of 0.50 and 1.60 for predicting no change"}}, "known_limit": "Against 12 measured cases on GaN and SiC, ten of this method's conduction edges were within about 0.8 eV, as often high as low. MgO's was about 3 eV too low, and that of an oxide of Al and Ti 1.5 eV too high. So a change in the barrier for electrons between insulators was no better than predicting none.", "caveats": ["By our own rule, a cell is partly crystallised if its cations' strongest Bragg peak is over half a perfect crystal's. Glassy ones have 0.15 to 0.4 of it, and some lie between.", "The hybrid's gaps of these glasses can miss those of real films by about 2 eV either way. Silica's is 9.9 eV against a measured 8.9 (Afanas'ev and Stesmans, 2000), and MgO's barriers on GaN are 2.3 eV for holes and 0.1 for electrons, against a measured 1.2 and 2.8 (Supardan and colleagues, 2019)."], "quench_ps": 13.8, "partly_crystallised": false, "density_g_cm3": 4.56, "optical_permittivity_zz": 3.826, "gap_ev": {"r2scan": 2.95, "hse06": 3.97, "dielectric_dependent_pbe0": 4.822, "dielectric_dependent_pbe0_with_vibrations": 4.514}, "cations": {"Sc": {"anions_around": 5.708, "median_bond_angstrom": 2.096}, "Sn": {"anions_around": 5.438, "median_bond_angstrom": 2.043}}, "largest_force_left_ev_angstrom": 0.023, "structure_from_learned_potential": {"lattice_angstrom": [[11.477, 0.0, 0.0], [0.0, 11.477, 0.0], [0.0, 0.0, 11.477]], "sites_fractional": [["O", 0.7272, 0.901, 0.8556], ["O", 0.9438, 0.8869, 0.992], ["Sc", 0.6319, 0.1161, 0.0843], ["O", 0.5028, 0.6833, 0.527], ["O", 0.5472, 0.8039, 0.7402], ["O", 0.5549, 0.4585, 0.6008], ["O", 0.8953, 0.3099, 0.3104], ["O", 0.2403, 0.6696, 0.6319], ["O", 0.6952, 0.8663, 0.5815], ["Sc", 0.0348, 0.4026, 0.3895], ["O", 0.8839, 0.0528, 0.6881], ["Sn", 0.4462, 0.4177, 0.7397], ["O", 0.5286, 0.3438, 0.8728], ["Sn", 0.1615, 0.486, 0.0816], ["O", 0.2785, 0.7097, 0.3669], ["Sn", 0.8616, 0.1385, 0.3234], ["O", 0.3645, 0.8792, 0.2112], ["Sn", 0.7287, 0.3675, 0.3292], ["Sn", 0.7429, 0.8617, 0.4142], ["O", 0.4722, 0.0407, 0.9832], ["O", 0.9489, 0.5007, 0.7547], ["O", 0.212, 0.9773, 0.0305], ["Sn", 0.6293, 0.6036, 0.2155], ["Sc", 0.4552, 0.8897, 0.872], ["Sn", 0.2943, 0.0266, 0.4807], ["Sc", 0.4398, 0.7743, 0.3925], ["O", 0.0942, 0.4276, 0.9189], ["O", 0.4692, 0.0662, 0.4981], ["Sn", 0.3516, 0.0286, 0.1168], ["O", 0.2268, 0.0638, 0.3243], ["Sc", 0.5684, 0.1097, 0.3606], ["Sc", 0.2487, 0.247, 0.2862], ["Sn", 0.9522, 0.1968, 0.6156], ["Sc", 0.2344, 0.7599, 0.2068], ["Sc", 0.1316, 0.535, 0.7381], ["O", 0.1153, 0.4745, 0.5739], ["O", 0.9289, 0.3425, 0.5334], ["O", 0.4569, 0.5726, 0.8153], ["O", 0.088, 0.5629, 0.3596], ["Sc", 0.4102, 0.6278, 0.9857], ["O", 0.8297, 0.6936, 0.9014], ["O", 0.2593, 0.1367, 0.6066], ["Sn", 0.2123, 0.5885, 0.4738], ["Sc", 0.7351, 0.763, 0.727], ["O", 0.1422, 0.9242, 0.514], ["O", 0.5776, 0.0696, 0.718], ["O", 0.3305, 0.7719, 0.8185], ["Sc", 0.9756, 0.9237, 0.5998], ["Sc", 0.0539, 0.9806, 0.0866], ["O", 0.0769, 0.6602, 0.8552], ["Sc", 0.7323, 0.0605, 0.7866], ["O", 0.0963, 0.8624, 0.2141], ["O", 0.3728, 0.9701, 0.7298], ["Sc", 0.2408, 0.8568, 0.6841], ["O", 0.7166, 0.1944, 0.2291], ["O", 0.09, 0.2551, 0.7027], ["O", 0.3224, 0.4353, 0.0095], ["O", 0.0214, 0.1874, 0.9422], ["Sn", 0.6461, 0.5855, 0.5039], ["Sc", 0.4233, 0.6875, 0.6933], ["O", 0.5734, 0.4874, 0.3584], ["O", 0.1545, 0.2845, 0.4293], ["O", 0.4836, 0.7867, 0.011], ["O", 0.4924, 0.7004, 0.2414], ["O", 0.3063, 0.1982, 0.1168], ["O", 0.7768, 0.4746, 0.4645], ["Sc", 0.5309, 0.934, 0.6101], ["Sc", 0.0597, 0.9555, 0.3549], ["O", 0.4183, 0.2881, 0.6222], ["O", 0.7102, 0.6891, 0.3731], ["O", 0.5532, 0.5486, 0.0562], ["O", 0.7056, 0.7413, 0.1391], ["O", 0.8159, 0.4184, 0.9505], ["Sc", 0.4035, 0.1369, 0.7183], ["O", 0.5085, 0.0561, 0.2041], ["Sc", 0.6452, 0.4121, 0.0161], ["Sc", 0.2253, 0.3204, 0.5842], ["O", 0.3299, 0.4571, 0.4885], ["Sc", 0.5503, 0.8595, 0.1675], ["O", 0.6968, 0.9556, 0.1001], ["Sc", 0.994, 0.8064, 0.8369], ["O", 0.7252, 0.4606, 0.1815], ["O", 0.3214, 0.2088, 0.8614], ["O", 0.0919, 0.9103, 0.7427], ["O", 0.4097, 0.2528, 0.3507], ["Sn", 0.9429, 0.5528, 0.9246], ["O", 0.7348, 0.6041, 0.6543], ["O", 0.267, 0.4156, 0.7464], ["Sn", 0.4049, 0.2837, 0.9967], ["O", 0.0036, 0.5641, 0.0852], ["O", 0.7377, 0.0405, 0.3973], ["O", 0.2575, 0.6368, 0.086], ["O", 0.3686, 0.87, 0.5325], ["Sn", 0.8766, 0.2642, 0.9003], ["O", 0.7447, 0.1574, 0.938], ["O", 0.5544, 0.2806, 0.0846], ["Sc", 0.8349, 0.4449, 0.639], ["O", 0.829, 0.276, 0.7321], ["O", 0.9705, 0.0989, 0.4671], ["Sc", 0.1555, 0.2734, 0.8582], ["O", 0.9014, 0.7979, 0.6901], ["O", 0.5767, 0.8912, 0.355], ["O", 0.1524, 0.3765, 0.2139], ["Sn", 0.779, 0.8308, 0.0099], ["O", 0.9168, 0.8701, 0.4286], ["O", 0.9763, 0.0586, 0.2261], ["Sn", 0.4787, 0.3645, 0.4633], ["O", 0.6295, 0.2682, 0.4348]]}, "structure_after_r2scan": {"lattice_angstrom": [[11.338, 0.102, 0.205], [0.102, 11.877, -0.054], [0.205, -0.054, 11.001]], "sites_fractional": [["O", 0.7484, 0.8928, 0.85], ["O", 0.9759, 0.8746, 0.9812], ["Sc", 0.6482, 0.1165, 0.0935], ["O", 0.5019, 0.6946, 0.5415], ["O", 0.4971, 0.8121, 0.7738], ["O", 0.5281, 0.4761, 0.597], ["O", 0.8974, 0.3068, 0.3014], ["O", 0.2411, 0.6298, 0.6071], ["O", 0.7066, 0.8495, 0.5965], ["Sc", 0.0358, 0.3811, 0.3925], ["O", 0.872, 0.0435, 0.6657], ["Sn", 0.4142, 0.4387, 0.7374], ["O", 0.5152, 0.3845, 0.8679], ["Sn", 0.1293, 0.4957, 0.1421], ["O", 0.279, 0.7089, 0.363], ["Sn", 0.865, 0.1392, 0.3156], ["O", 0.3697, 0.9056, 0.2761], ["Sn", 0.738, 0.3801, 0.3291], ["Sn", 0.7481, 0.8624, 0.4179], ["O", 0.4884, 0.9754, 0.029], ["O", 0.9473, 0.5043, 0.7349], ["O", 0.2451, 0.9903, 0.0184], ["Sn", 0.6285, 0.614, 0.2124], ["Sc", 0.385, 0.8899, 0.9059], ["Sn", 0.3219, 0.0162, 0.4444], ["Sc", 0.4394, 0.7772, 0.4004], ["O", 0.0333, 0.3792, 0.9232], ["O", 0.4851, 0.0602, 0.5139], ["Sn", 0.3571, 0.0405, 0.1473], ["O", 0.2454, 0.0863, 0.2998], ["Sc", 0.5831, 0.1296, 0.3775], ["Sc", 0.2671, 0.2659, 0.2897], ["Sn", 0.9502, 0.1853, 0.614], ["Sc", 0.2664, 0.7742, 0.1887], ["Sc", 0.1263, 0.5331, 0.7103], ["O", 0.122, 0.4538, 0.5427], ["O", 0.9223, 0.3297, 0.5358], ["O", 0.3879, 0.5899, 0.8125], ["O", 0.088, 0.5405, 0.3242], ["Sc", 0.3788, 0.5986, 0.0021], ["O", 0.834, 0.6849, 0.9056], ["O", 0.2753, 0.1165, 0.5924], ["Sn", 0.2176, 0.5705, 0.4376], ["Sc", 0.7803, 0.7478, 0.7347], ["O", 0.1522, 0.941, 0.4976], ["O", 0.5957, 0.0736, 0.7227], ["O", 0.2498, 0.8136, 0.7893], ["Sc", 0.9789, 0.9171, 0.5964], ["Sc", 0.0687, 0.0014, 0.0553], ["O", 0.0876, 0.6301, 0.8608], ["Sc", 0.7473, 0.056, 0.7968], ["O", 0.1266, 0.8793, 0.195], ["O", 0.3804, 0.0024, 0.7634], ["Sc", 0.2349, 0.9553, 0.6778], ["O", 0.7171, 0.201, 0.234], ["O", 0.0929, 0.2265, 0.7059], ["O", 0.2948, 0.4312, 0.019], ["O", 0.0343, 0.1573, 0.9533], ["Sn", 0.6445, 0.594, 0.5136], ["Sc", 0.3758, 0.7168, 0.6895], ["O", 0.5759, 0.5011, 0.3588], ["O", 0.1525, 0.2603, 0.4311], ["O", 0.3707, 0.7662, 0.0292], ["O", 0.4916, 0.7185, 0.2344], ["O", 0.3233, 0.2044, 0.1158], ["O", 0.7797, 0.4802, 0.4709], ["Sc", 0.5371, 0.9231, 0.646], ["Sc", 0.0627, 0.9588, 0.3386], ["O", 0.402, 0.3061, 0.6134], ["O", 0.713, 0.69, 0.3733], ["O", 0.5397, 0.5485, 0.0638], ["O", 0.6967, 0.7487, 0.1233], ["O", 0.8026, 0.4176, 0.9309], ["Sc", 0.4311, 0.1454, 0.6953], ["O", 0.5221, 0.0667, 0.2237], ["Sc", 0.641, 0.4179, 0.0098], ["Sc", 0.216, 0.2926, 0.588], ["O", 0.3245, 0.4384, 0.3926], ["Sc", 0.5654, 0.8788, 0.1763], ["O", 0.7237, 0.9581, 0.1107], ["Sc", 0.0654, 0.7981, 0.8292], ["O", 0.7254, 0.468, 0.1756], ["O", 0.3373, 0.2207, 0.8508], ["O", 0.0746, 0.9513, 0.7427], ["O", 0.4312, 0.2416, 0.3586], ["Sn", 0.939, 0.5415, 0.9187], ["O", 0.7293, 0.597, 0.6697], ["O", 0.237, 0.4039, 0.7512], ["Sn", 0.4044, 0.2995, 0.9927], ["O", 0.9766, 0.5522, 0.0911], ["O", 0.7445, 0.0391, 0.397], ["O", 0.2382, 0.6194, 0.1235], ["O", 0.3715, 0.8768, 0.5529], ["Sn", 0.8973, 0.266, 0.9163], ["O", 0.7703, 0.1523, 0.9529], ["O", 0.563, 0.2727, 0.0608], ["Sc", 0.824, 0.4317, 0.6487], ["O", 0.8387, 0.2619, 0.7445], ["O", 0.976, 0.1017, 0.4522], ["Sc", 0.1587, 0.2639, 0.8691], ["O", 0.9488, 0.7764, 0.6892], ["O", 0.5855, 0.8852, 0.362], ["O", 0.1305, 0.3472, 0.2155], ["Sn", 0.8048, 0.8323, 0.0083], ["O", 0.9235, 0.8685, 0.4186], ["O", 0.9772, 0.0552, 0.2078], ["Sn", 0.4785, 0.3769, 0.453], ["O", 0.6384, 0.2888, 0.4465]]}, "run_times": ["r²SCAN and HSE06 on the channel's crystal in our DFT code (4 atoms): 11 s on 16 vCPUs (Intel Xeon).", "melt, quench and vibrations of the glass with PET-MAD, 6 runs (108 atoms): 2,103 to 2,204 s each on 4 vCPUs (AMD EPYC).", "r²SCAN relaxation of the glass in our DFT code, 6 runs (108 atoms): 97 to 537 s each on 16 vCPUs (AMD EPYC).", "levels of the glass in our DFT code, once with HSE06 and twice with dielectric-dependent PBE0, 6 runs (108 atoms): 332 to 601 s each on 16 vCPUs (AMD EPYC, Intel Xeon).", "melt and quench of the insulator on the channel with PET-MAD, 10 runs (285 atoms): 939 to 1,798 s each on 16 vCPUs (AMD EPYC, Intel Xeon).", "r²SCAN relaxation of the stack in our DFT code, 10 runs (375 atoms): 354 to 692 s each on 16 vCPUs (AMD EPYC, Intel Xeon)."]}